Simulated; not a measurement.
{"formula": "Sc2PdGa", "space_group": "P4/mmm", "property": "Bader charges", "method": {"name": "r²SCAN, with Bader's analysis of the density", "program": "our DFT code", "known_error": "In our tests on over 100 crystals, our DFT code's and VASP's mean charges of an element differed by 0.01 e in the median, and by about 0.3 e at most, in perchlorates, where our DFT code's match a calculation with all the electrons."}, "notes": ["A Bader charge is not an oxidation state: in a salt it's usually smaller, and in an alloy it also counts how the atoms share the space.", "Our own script averages the atoms' charges, and gives any maximum of the density on a bond between two like atoms of a non-metal or metalloid to those atoms.", "Electrons between the atoms, as in an electride, count as an atom's unless the density has a maximum there."], "values": {"mean_charges_e": {"Sc": 1.53, "Pd": -1.72, "Ga": -1.34}, "mean_basin_volumes_Å3": {"Sc": 11.4, "Pd": 26.1, "Ga": 24.3}}, "structure": {"cell": {"a": 4.673, "c": 3.355}, "sites": [["Sc", "2e", 0, 0.5, 0.5], ["Pd", "1a", 0, 0, 0], ["Ga", "1c", 0.5, 0.5, 0]], "relaxed_in": "r²SCAN", "starting_structure": "a calculated one from the Alexandria database"}, "ground_state": {"method": "r²SCAN", "program": "our DFT code", "energy_above_hull_meV_per_atom": 3, "magnetic_order": "none"}, "run_times": {"this_property": ["Our DFT code, r²SCAN single point with Bader charges (4 atoms, 2,744 k-points): 21 s on 4 vCPUs (Intel Xeon)."]}}